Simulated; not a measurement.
{"formula": "Cs2NiO2", "space_group": "I4/mmm", "property": "magnetic ground state among collinear orders", "method": {"name": "r²SCAN+U+rVV10 (U = 2.4 eV on Ni)", "program": "dft", "known_error": "On oxides and halides with a U in our tests, it told rightly whether a magnet has a net moment or is an antiferromagnet in 158 of 184, missed measured ordered moments by 0.3 μB on average, and gave an order to 10 of 11 that really have none. Its competing phases and elements may have used one too. Put on one zero, their energies agreed within 0.13 meV per atom in nine of ten, but about one magnetic run in fifty ended in another state."}, "notes": ["The moments are spins alone, and a site's is that within a sphere whose radius is about 0.4 of its atom's shortest bond.", "In our tests on oxides, the gap in r²SCAN with a U missed measured ones by 0.5 eV on average, and was about as often too wide as too narrow."], "caution": "Some of these results are doubtful; see the notes after them.", "structure": {"cell": {"a": 4.336, "c": 13.553}, "sites": [["Cs", "4e", 0, 0, 0.3477], ["Ni", "2a", 0, 0, 0], ["O", "4e", 0, 0, 0.1248]], "relaxed_in": "r²SCAN+U+rVV10 (U = 2.4 eV on Ni)", "starting_structure": "a calculated one from the Materials Project"}, "values": {"magnetic_order": "antiferromagnetic", "kind_of_order_is_decided_in_this_method": true, "net_moment_μB_per_formula_unit": 0.0, "site_moments_μB": {"Ni": [1.34, -1.34], "O": [0.27, -0.27]}, "list_of_orders": [{"order": "the ground state's order (spins opposed in half of the Ni–Ni pairs at 4.34 Å and half at 7.44 Å)", "energy_meV_per_magnetic_atom": -3.9}, {"order": "spins opposed in all of the Ni–Ni pairs at 4.34 Å and half at 7.44 Å", "energy_meV_per_magnetic_atom": -1.9}, {"order": "parallel spins", "energy_meV_per_magnetic_atom": 0}, {"order": "spins opposed in none of the Ni–Ni pairs at 4.34 Å and all at 7.44 Å", "energy_meV_per_magnetic_atom": 0.1}]}, "ground_state": {"method": "r²SCAN+U+rVV10", "program": "dft", "energy_above_hull_meV_per_atom": 0}, "notes_on_the_results": {"notes": ["By their coarse meshes of k-points, the list's energies can be several meV off.", "Spins are opposed in half of the Ni–Ni pairs at 4.34 Å and in all at 6.13 Å. The spins form alternating (101) layers, 4.1 Å apart.", "This is the lowest state found from five collinear starts. The list's distances and energies, per Ni, are from rougher runs with fewer k-points, on the structure relaxed from parallel spins. With the full k-points, and relaxed only where that promised a gain, this state lies 3.9 meV per Ni below parallel spins. Relaxing this order promised next to no gain, so its structure is the one to which the parallel start relaxed. The list leaves out the state without moments, which lies at +1564."]}}